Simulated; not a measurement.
{"material": "amorphous Hf₀.₇Nb₀.₃O₁.₅₆N₀.₃₉ on SiGe₃", "family": "amorphous insulators on silicon, germanium and other cubic channels", "design": {"channel": "SiGe3", "host": "Hf", "guest": "Nb", "share": 0.3, "nitrogen": 0.2}, "what": "one cell of amorphous Hf₀.₇Nb₀.₃O₁.₅₆N₀.₃₉", "formula": "Hf24Nb10N14O52", "method": "Quenched from the melt with the learned potential PET-MAD, which also gave the vibrations, and relaxed with its cell in r²SCAN (our DFT code). The gap with vibrations is from one snapshot, so its difference from the gap at rest is noisy. A gap is at Γ. It passes over one filled level for every 20 anions, and up to as many empty ones that are spread over fewer than ten atoms. The optical permittivity is from r²SCAN in VASP.", "check_against_measurements": {"summary": "This method failed its check, against internal photoemission from one group on 12 channels and photoemission from seven groups on silicon. Between channels, a change in the insulator's conduction edge over the channel's valence edge was 0.68 eV off (root mean square), where 0.5 was allowed and predicting no change gives 0.70. A change of insulator was 0.69 eV off for electrons, against 0.64, and 0.87 for holes, against 0.92. Without silica, both were about twice as far off as predicting no change. Against internal photoemission, the conduction edges of insulators other than silica lay 0.5 eV too low on silicon, on average, and 0.5 eV too high on germanium. Barriers for holes were 0.7 eV too high on average, and Al₂O₃'s and HfO₂'s on silicon 0.9 to 2.3 eV too high. Nine of the alloy channels weren't compared, SiGe among them. The channel's gap, which the barrier for electrons subtracts, is unchecked, as are the density, the permittivity and the bonds.", "properties": {}}, "caveats": ["By our own rule, a cell is partly crystallised if its cations' strongest Bragg peak is over half a perfect crystal's. Glassy ones have 0.15 to 0.4 of it, and some lie between.", "The hybrid's gaps of these glasses can miss those of real films by about 2 eV either way. Silica's is 9.9 eV against a measured 8.9 (Afanas'ev and Stesmans, 2000)."], "quench_ps": 14.1, "partly_crystallised": false, "density_g_cm3": 7.898, "optical_permittivity_zz": 5.129, "gap_ev": {"r2scan": 3.12, "hse06": 4.007, "dielectric_dependent_pbe0": 4.319, "dielectric_dependent_pbe0_with_vibrations": 4.156}, "cations": {"Hf": {"anions_around": 6.208, "median_bond_angstrom": 2.125}, "Nb": {"anions_around": 6.0, "median_bond_angstrom": 2.027}}, "largest_force_left_ev_angstrom": 0.057, "structure_from_learned_potential": {"lattice_angstrom": [[10.945, 0.0, 0.0], [0.0, 10.945, 0.0], [0.0, 0.0, 10.945]], "sites_fractional": [["Hf", 0.8622, 0.5473, 0.1434], ["Hf", 0.0174, 0.8168, 0.3218], ["Hf", 0.06, 0.4618, 0.863], ["Nb", 0.0907, 0.5177, 0.3407], ["Nb", 0.4521, 0.7837, 0.9541], ["O", 0.4243, 0.3901, 0.8346], ["N", 0.2505, 0.7806, 0.6121], ["Hf", 0.6027, 0.2901, 0.5107], ["O", 0.5971, 0.0858, 0.4876], ["O", 0.7674, 0.2806, 0.5906], ["O", 0.7453, 0.1021, 0.2879], ["N", 0.9113, 0.4542, 0.7254], ["O", 0.4582, 0.6298, 0.8903], ["Hf", 0.3835, 0.1349, 0.068], ["O", 0.0885, 0.9156, 0.709], ["O", 0.3655, 0.3086, 0.1436], ["O", 0.832, 0.7303, 0.0845], ["O", 0.2951, 0.0771, 0.6374], ["Nb", 0.4377, 0.6153, 0.1931], ["N", 0.7564, 0.9629, 0.0808], ["O", 0.0211, 0.6807, 0.453], ["O", 0.3773, 0.0572, 0.2371], ["Hf", 0.93, 0.8765, 0.0161], ["N", 0.7168, 0.1549, 0.9197], ["Hf", 0.3122, 0.2516, 0.7061], ["O", 0.5191, 0.8674, 0.6476], ["Nb", 0.9465, 0.6019, 0.6009], ["Hf", 0.5817, 0.3678, 0.2025], ["O", 0.9359, 0.1691, 0.7048], ["O", 0.7201, 0.6304, 0.265], ["O", 0.3911, 0.5891, 0.6407], ["O", 0.9547, 0.5251, 0.9962], ["O", 0.0247, 0.9044, 0.1615], ["O", 0.6739, 0.6305, 0.7591], ["N", 0.4868, 0.4975, 0.319], ["Nb", 0.1706, 0.7646, 0.7732], ["Hf", 0.8463, 0.0293, 0.4367], ["O", 0.5543, 0.7351, 0.1057], ["O", 0.203, 0.1031, 0.0539], ["O", 0.5602, 0.9084, 0.2785], ["Hf", 0.3327, 0.3802, 0.3457], ["O", 0.4922, 0.9787, 0.0052], ["O", 0.3134, 0.8253, 0.8556], ["O", 0.6655, 0.3736, 0.7985], ["O", 0.8065, 0.9001, 0.8414], ["Hf", 0.9249, 0.9973, 0.7335], ["Hf", 0.3594, 0.8794, 0.2732], ["Hf", 0.1949, 0.937, 0.5386], ["O", 0.3851, 0.9394, 0.4739], ["O", 0.0716, 0.7822, 0.9381], ["Hf", 0.7681, 0.181, 0.1088], ["O", 0.2545, 0.5459, 0.4184], ["N", 0.0473, 0.649, 0.2101], ["Hf", 0.559, 0.0905, 0.2966], ["N", 0.044, 0.4558, 0.5062], ["O", 0.8741, 0.7463, 0.6564], ["O", 0.3808, 0.1792, 0.8849], ["N", 0.2822, 0.5445, 0.1609], ["O", 0.16, 0.3676, 0.2913], ["Nb", 0.0607, 0.1826, 0.0044], ["Hf", 0.5569, 0.2268, 0.8326], ["O", 0.5742, 0.0479, 0.7655], ["N", 0.2065, 0.5764, 0.9348], ["O", 0.1969, 0.8674, 0.3573], ["O", 0.928, 0.4491, 0.2871], ["O", 0.8334, 0.8656, 0.3334], ["Hf", 0.5369, 0.5186, 0.7472], ["Nb", 0.1746, 0.6755, 0.0748], ["Hf", 0.8789, 0.3553, 0.4456], ["O", 0.9893, 0.0415, 0.9204], ["O", 0.0163, 0.9528, 0.4683], ["N", 0.6979, 0.371, 0.3661], ["O", 0.1679, 0.3341, 0.9752], ["O", 0.8108, 0.5339, 0.5123], ["N", 0.4891, 0.2218, 0.6547], ["N", 0.0982, 0.6098, 0.7164], ["O", 0.424, 0.7235, 0.3513], ["O", 0.596, 0.827, 0.8638], ["O", 0.4773, 0.2544, 0.3633], ["Hf", 0.3267, 0.4376, 0.0008], ["Hf", 0.218, 0.5039, 0.5975], ["Hf", 0.4276, 0.746, 0.5374], ["Nb", 0.4807, 0.039, 0.6127], ["N", 0.5756, 0.1885, 0.134], ["O", 0.1824, 0.3761, 0.7337], ["O", 0.6155, 0.706, 0.5289], ["O", 0.5712, 0.4568, 0.5718], ["N", 0.3204, 0.7791, 0.1123], ["O", 0.9562, 0.1894, 0.1326], ["Hf", 0.6959, 0.7928, 0.6955], ["Hf", 0.6509, 0.5551, 0.4224], ["O", 0.793, 0.9697, 0.6035], ["Hf", 0.7045, 0.811, 0.2025], ["O", 0.5068, 0.4896, 0.0782], ["Nb", 0.6612, 0.9859, 0.9376], ["Nb", 0.837, 0.3103, 0.7624], ["O", 0.7512, 0.3759, 0.1172], ["O", 0.9301, 0.1862, 0.4265], ["O", 0.9541, 0.2956, 0.9008], ["O", 0.3035, 0.3419, 0.5348]]}, "structure_after_r2scan": {"lattice_angstrom": [[10.956, -0.179, -0.091], [-0.179, 11.032, -0.07], [-0.091, -0.07, 10.86]], "sites_fractional": [["Hf", 0.8632, 0.55, 0.1433], ["Hf", 0.0154, 0.8163, 0.3202], ["Hf", 0.0599, 0.4583, 0.8626], ["Nb", 0.094, 0.5174, 0.3382], ["Nb", 0.4535, 0.7847, 0.955], ["O", 0.4237, 0.3891, 0.8345], ["N", 0.2517, 0.7808, 0.6129], ["Hf", 0.5985, 0.2921, 0.5119], ["O", 0.5952, 0.089, 0.4894], ["O", 0.7663, 0.2802, 0.5873], ["O", 0.7452, 0.1008, 0.2874], ["N", 0.9116, 0.4511, 0.7224], ["O", 0.4587, 0.6324, 0.8891], ["Hf", 0.3832, 0.1335, 0.068], ["O", 0.0917, 0.9156, 0.708], ["O", 0.3684, 0.308, 0.1441], ["O", 0.8312, 0.7305, 0.0835], ["O", 0.2935, 0.076, 0.6371], ["Nb", 0.4354, 0.6123, 0.1962], ["N", 0.7587, 0.9609, 0.0812], ["O", 0.0195, 0.6846, 0.4567], ["O", 0.3795, 0.0509, 0.2334], ["Hf", 0.9313, 0.8747, 0.0137], ["N", 0.719, 0.1574, 0.924], ["Hf", 0.3108, 0.2511, 0.7052], ["O", 0.5233, 0.8698, 0.6435], ["Nb", 0.9484, 0.6069, 0.6026], ["Hf", 0.5773, 0.3681, 0.2002], ["O", 0.9306, 0.1647, 0.7016], ["O", 0.7202, 0.6315, 0.265], ["O", 0.3931, 0.5904, 0.6423], ["O", 0.9616, 0.5252, 0.9995], ["O", 0.0218, 0.9081, 0.1632], ["O", 0.6744, 0.6334, 0.7617], ["N", 0.4857, 0.4972, 0.3209], ["Nb", 0.172, 0.7675, 0.7691], ["Hf", 0.8502, 0.031, 0.435], ["O", 0.5496, 0.7354, 0.1077], ["O", 0.2006, 0.1059, 0.0563], ["O", 0.562, 0.9093, 0.2793], ["Hf", 0.3312, 0.3785, 0.3449], ["O", 0.4935, 0.9789, 0.003], ["O", 0.3117, 0.8257, 0.8608], ["O", 0.6657, 0.3726, 0.7978], ["O", 0.8068, 0.9035, 0.8388], ["Hf", 0.9279, 0.9952, 0.73], ["Hf", 0.3581, 0.8758, 0.2736], ["Hf", 0.1957, 0.9358, 0.5381], ["O", 0.3841, 0.9386, 0.4746], ["O", 0.0708, 0.7781, 0.9416], ["Hf", 0.7685, 0.1878, 0.1133], ["O", 0.2566, 0.5451, 0.4204], ["N", 0.0475, 0.6493, 0.2119], ["Hf", 0.5596, 0.0902, 0.2973], ["N", 0.0457, 0.4597, 0.5046], ["O", 0.877, 0.7461, 0.6629], ["O", 0.38, 0.1776, 0.8852], ["N", 0.2795, 0.5414, 0.1639], ["O", 0.1562, 0.3675, 0.2891], ["Nb", 0.0611, 0.1829, 0.0059], ["Hf", 0.558, 0.2263, 0.8378], ["O", 0.5762, 0.0515, 0.7656], ["N", 0.2111, 0.5731, 0.9332], ["O", 0.1953, 0.8645, 0.3562], ["O", 0.9271, 0.449, 0.2856], ["O", 0.8337, 0.8672, 0.3329], ["Hf", 0.5375, 0.5185, 0.7479], ["Nb", 0.1718, 0.6712, 0.0701], ["Hf", 0.8791, 0.357, 0.4452], ["O", 0.992, 0.0402, 0.918], ["O", 0.0191, 0.9588, 0.4673], ["N", 0.694, 0.3707, 0.3651], ["O", 0.1677, 0.3336, 0.9772], ["O", 0.8125, 0.5326, 0.5133], ["N", 0.4872, 0.2217, 0.6569], ["N", 0.0992, 0.6073, 0.7182], ["O", 0.4227, 0.7234, 0.3517], ["O", 0.5956, 0.8287, 0.8623], ["O", 0.4728, 0.2532, 0.3633], ["Hf", 0.3266, 0.4374, 0.9992], ["Hf", 0.2154, 0.5002, 0.5989], ["Hf", 0.4283, 0.7441, 0.5388], ["Nb", 0.4809, 0.0406, 0.6125], ["N", 0.5748, 0.1886, 0.1334], ["O", 0.1827, 0.3744, 0.7354], ["O", 0.6149, 0.704, 0.5297], ["O", 0.5713, 0.4578, 0.5725], ["N", 0.318, 0.7755, 0.1122], ["O", 0.9562, 0.1931, 0.1326], ["Hf", 0.6964, 0.7938, 0.6955], ["Hf", 0.6536, 0.5549, 0.4233], ["O", 0.7936, 0.9633, 0.5978], ["Hf", 0.7039, 0.8125, 0.2016], ["O", 0.5043, 0.4922, 0.0774], ["Nb", 0.6641, 0.9875, 0.9381], ["Nb", 0.8356, 0.3086, 0.76], ["O", 0.7478, 0.3797, 0.1156], ["O", 0.9312, 0.1914, 0.4254], ["O", 0.9558, 0.2925, 0.8969], ["O", 0.3019, 0.3416, 0.535]]}, "run_times": ["r²SCAN and HSE06 on the channel's crystal in our DFT code (8 atoms): 227 s on 16 vCPUs (AMD EPYC).", "melt, quench and vibrations of the glass with PET-MAD, 6 runs (100 atoms): 852 to 2,712 s each on 4 vCPUs (AMD EPYC, Intel Xeon).", "r²SCAN relaxation of the glass in our DFT code, 6 runs (100 atoms): 165 to 1,984 s each on 16 vCPUs (AMD EPYC, Intel Xeon).", "levels of the glass in our DFT code, once with HSE06 and twice with dielectric-dependent PBE0, 6 runs (100 atoms): 348 to 822 s each on 16 vCPUs (AMD EPYC, Intel Xeon).", "melt and quench of the insulator on the channel with PET-MAD, 10 runs (221 atoms): 824 to 1,153 s each on 16 vCPUs (AMD EPYC, Intel Xeon).", "r²SCAN relaxation of the stack in our DFT code, 10 runs (221 atoms): 248 to 1,446 s each on 16 vCPUs (AMD EPYC, Intel Xeon)."]}